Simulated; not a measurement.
{"formula": "Ag2CuPdF6", "space_group": "P2_1/c", "property": "magnetic ground state among collinear orders", "method": {"name": "r²SCAN", "program": "dft", "known_error": "On insulators without a U in our tests, it told rightly whether a magnet has a net moment or is an antiferromagnet in 124 of 135, missed measured ordered moments by 0.4 μB on average, and gave an order to 9 of 22 that really have none. Its competing phases and elements may have used any of our builds. Put on one zero, their energies agreed within 0.13 meV per atom in nine of ten, but about one magnetic run in fifty ended in another state."}, "notes": ["The moments are spins alone, and a site's is that within a sphere whose radius is about 0.4 of its atom's shortest bond.", "A label such as F3 counts that element's sites, in the structure's order."], "caution": "Some of these results are doubtful; see the notes after them.", "values": {"magnetic_order": "antiferromagnetic", "kind_of_order_is_decided_in_this_method": true, "net_moment_μB_per_formula_unit": 0.0, "site_moments_μB": {"Cu": [0.72, -0.72], "Pd": [1.32, -1.32], "F3": [0.07, -0.07]}, "list_of_orders": [{"order": "the ground state's order (spins opposed in all of the Cu–Pd pairs at 3.93 Å, none at 4.28 Å and none of the Cu–Cu pairs at 5.54 Å)", "energy_meV_per_magnetic_atom": -85}, {"order": "spins opposed in all of the Cu–Pd pairs at 3.93 Å, half at 4.28 Å and none of the Cu–Cu pairs at 5.54 Å", "energy_meV_per_magnetic_atom": -79}, {"order": "Cu opposed to Pd (spins opposed in all of the Cu–Pd pairs at 3.93 Å, all at 4.28 Å and none of the Cu–Cu pairs at 5.54 Å)", "energy_meV_per_magnetic_atom": -73}, {"order": "parallel spins", "energy_meV_per_magnetic_atom": 0}]}, "structure": {"cell": {"a": 5.568, "b": 5.579, "c": 10.055, "beta": 122.38}, "sites": [["Ag", "4e", 0.2358, 0.0446, 0.7484], ["Cu", "2a", 0, 0, 0], ["Pd", "2d", 0.5, 0, 0.5], ["F", "4e", 0.1367, 0.2158, 0.4536], ["F", "4e", 0.2301, 0.6889, 0.45], ["F", "4e", 0.3451, 0.025, 0.2536]], "relaxed_in": "r²SCAN", "starting_structure": "a calculated one from the Alexandria database"}, "ground_state": {"method": "r²SCAN", "program": "dft", "energy_above_hull_meV_per_atom": 9}, "notes_on_the_results": {"notes": ["By their coarse meshes of k-points, the list's energies can be several meV off.", "Started from a learned potential's guess instead, DFT relaxes the crystal into another form, with space group P2_1/c and 13.35 Å³ per atom, which is 4 meV per atom lower. That form is antiferromagnetic, with moments of up to 0.73 μB within atomic spheres.", "Spins are opposed in all of the Cu–Pd pairs at 3.94 Å and in none at 4.25 Å. The spins form alternating (010) layers, 2.8 Å apart. The pairs that F bridges at over 140° are Cu–F–Pd at 3.94 Å (148 to 149°), all opposed; and Cu–F–Pd at 4.25 Å (152°), all parallel.", "This is the lowest state found from 20 collinear starts. The list's distances and energies, per Cu or Pd atom, are from rougher runs with fewer k-points, on the structure relaxed from parallel spins. With the two compared states relaxed and with the full k-points, this state lies 94 meV per Cu or Pd atom below parallel spins. The list leaves out further states, from −44 up.", "Without a U, the gap in r²SCAN of a compound with moments on an open d shell can be several times too narrow."]}}